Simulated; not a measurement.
{"reaction": "[Ir(H₂O)₆]³⁺ + NH₂OH ⇌ [Ir(NH₂OH)(H₂O)₅]³⁺ + H₂O", "what": "Binding of NH₂OH, to give Ir(III) with 1 × hydroxylamine, at a net charge of +3", "ligand": {"name": "hydroxylamine", "as_a_neutral_molecule": "NH₂OH", "SMILES_without_its_movable_protons,_and_with_its_donors_numbered": "[NH2:1][O-:2]"}, "about": "An equilibrium in water at 25 °C and infinite dilution, of the sort that decides what wet etches, cleans and polishes dissolve and keep in solution. A complex here has one central atom, and is given in its lowest form found, with whatever number of bound waters that has. Ions and ligands are crossed to fill series, so many of these species would really precipitate, polymerise or react further, or form too slowly to be seen, and none of that is considered.", "series": ["Binding of NH₂OH, to give M(III) with 1 × hydroxylamine, at a net charge of +3", "Binding of L, with a charge of 0, to give Ir(III) with 1 × L, at a net charge of +3", "Binding of NH₂OH, to give Ir(III) with n × hydroxylamine, at a net charge of +3"], "method": {"solvent": "There are two models of the water, both inside a continuum. The fuller one gives each solute 12 explicit outer waters, beyond any that are bound to its centre. The other has no outer waters. The continuum has no hydrogen bonds, and hydrates small or highly charged ions too weakly, so without outer waters a reaction that neutralises charge is often too favourable by many powers of ten.", "structures": "The learned potential OrbMol-v2, with a cheap continuum and corrections from DFT, searched the number of bound waters, the donors, the protons' places, the shape and the conformation. The lowest forms were then relaxed in B3LYP-D4 by PySCF, in C-PCM water with SMD's radii, with def2-SVP on H to F, def2-TZVP on heavier atoms (less the main groups' f functions), and diffuse functions on N, chalcogens and halogens. They were ranked by their free energy in ωB97M-V, the main method, less 8 kJ/mol for each bound water, which is our estimate of its gain from outer waters. The lowest was given outer waters, as were any close second and any likely form with one or two more bound waters, which may last only among outer ones. The lowest of those was then taken, by that method and the potential's vibrations, or by DFT's own where those were in doubt. It's used in every method. The model with no outer waters uses the form from which that cluster was begun, which needn't be its own lowest. Except under its clusters, a species is described below as it is with no outer waters.", "outer_waters": "The learned potential searched about 250 arrangements of the outer waters on that form, and B3LYP-D4 relaxed the whole of the likeliest cluster in which the solute keeps its protons and ligands. Its vibrations are from one-sided differences of DFT's forces, less the potential's estimate of their anharmonic error. A solute X has the chemical potential of X(H₂O)₁₂, less that of (H₂O)₁₂ at a twelfth of the liquid's concentration. One minimum so stands for the liquid's many arrangements. Bound waters may come off as it relaxes, which leaves more than 12 outer ones, and those further ones are subtracted at water's own chemical potential. The solute's conformation isn't searched again among the waters, so it may keep an inner hydrogen bond that they would really open. A free ligand, or an ion with only water's ligands, usually has the mean of two or three independent searches. Any CCSD(T) value with outer waters is ωB97M-V's, plus what CCSD(T) changes in the reaction without them, in which each proton is for this counted as H₃O⁺ less H₂O. There is none if a species has another form among the waters.", "free_energies": "All methods share the terms for nuclear motion: a rigid rotor with B3LYP-D4's unscaled harmonic vibrations, from differences of its forces, with Grimme's free-rotor entropy for modes under about 100 cm⁻¹. Small imaginary wavenumbers, which waters' nearly free turns often give, count as real. The terms include the spin's multiplicity and the symmetry number, which for a complex and its clusters is that of its donors on the nearest ideal polyhedron, halved if it's chiral and its ligand isn't. A linear complex has the whole molecule's, if that is larger. Other forms, conformers and orbital degeneracy aren't counted. Solutes are at 1 mol/L, and water is the pure liquid.", "energies": "Final energies are single points by PySCF, in the def2-TZVPD basis with density fitting, in SMD's continuum of water at 25 °C, with SMD18's radii for Br and I and at least 2 Å for each metal. Elements past Kr have def2's scalar-relativistic core potentials, and there is no other relativity, no spin–orbit coupling and no counterpoise correction. The second continuum is C-PCM, with 1.2 times the van der Waals radii (1.32 Å for H, and at least 2.4 Å for metals) and no surface tensions. The values in a vacuum are on the same structures. There most ions with two or more negative charges don't bind their last electrons, which only the basis holds in. CCSD(T) is a composite estimate of its basis limit in a vacuum, with ωB97M-V's solvation energy added: Hartree–Fock in quadruple zeta, MP2's correlation extrapolated from triple and quadruple zeta (both by PySCF), and Psi4's DLPNO-CCSD(T) less its local MP2 in triple zeta, with its normal cut-offs, but for a tight one on pairs and looser ones on triples. The bases are jun-cc-pV(n+d)Z for H, B to F and Al to Cl, cc-pwCVnZ for the d block, and aug-cc-pwCVnZ less its highest diffuse shell for the heavier p block, with core potentials from Cu on. The d block's outer cores and the heavier p block's d shells are correlated, and other cores are frozen. On 14 small reactions of ours, the local approximation was 0.014 eV (0.6% of their mean size) from canonical CCSD(T) on average, and at most 0.04 eV (3%), and bound every complex a little too weakly.", "water": "With outer waters, a water molecule's chemical potential is the step from (H₂O)₁₂ to (H₂O)₁₃, by the means of about 16 searches of each. Without them, it's that of one molecule in the continuum, at 55.34 mol/L.", "properties": "Charges, spins and Wiberg's bond orders are of ωB97M-V's orbitals in SMD, in intrinsic atomic orbitals that are built on the free atoms' Hartree–Fock orbitals. The frontier levels are that calculation's too, where the lowest empty one is often a diffuse state, and the dipole is about the centre of mass.", "tests": "Of 464 species that were searched again with twice the starts, 13 came out over 14 kJ/mol lower with outer waters, which is 2.5 powers of ten in a constant, and 13 as much higher. The largest fall was 25 kJ/mol. Of 925 searches of outer waters on ions that had several, 1 ended over 25 kJ/mol above their middle one, or the lower of two. Such a stray is left out, but wouldn't be noticed in a complex with a ligand, which nearly always has only one. In 189 reactions with no outer waters, ωB97M-V/def2-QZVPPD was 2.9 kJ/mol from the main method on average (4.2% of their free energies' mean size). In 189 reactions with no outer waters, ωB97M-V by Psi4 was 0.9 kJ/mol from the main method on average (1.3% of their free energies' mean size).", "runs": "The runs below include those on rival forms, whose warnings needn't apply to the forms that are used."}, "results": [{"model": "with 12 outer waters", "equation": "[Ir(H₂O)₆]³⁺ + NH₂OH ⇌ [Ir(NH₂OH)(H₂O)₅]³⁺ + H₂O", "known_error": "Against 553 binding constants that were measured, or follow from measured constants, ωB97M-V's values with 12 outer waters were 2.5 powers of ten off on average (50% of their mean size), with a mean error of +1.8. The other methods' average misses were: PBE0-D3(BJ) 3.3, r²SCAN-D4 2.9, CCSD(T) 2.5 (on 131). Between like-charged cases that differ only in the ion or the ligand, the 2741 changes were off by 67% of their measured mean size, and 92% of the 1754 of a power of ten or more had the right sign. Within one oxidation state, the 2708 changes were off by 67% of their measured mean size, and 92% of the 1736 of a power of ten or more had the right sign. The check of ωB97M-V, whose marks were 2 powers of ten, 50% and 85%, was missed. For the 270 with a ligand that we class, like this one, as binding by one donor, the mean error was +0.3, with a standard deviation of 1.9. Too few have this case's charges or this ion or this ligand to give an error for those.", "scatter": "Independent searches of one solute's outer waters scatter by about 6 kJ/mol, which here is a standard deviation of about 1.3 in the value.", "log₁₀ K of binding": {"ωB97M-V": 11.0, "PBE0-D3(BJ)": 11.9, "r²SCAN-D4": 11.8, "CCSD(T)": 12.3}, "agreement": "The 4 methods agree in sign, and span 1.3, or 12% of ωB97M-V's value. They share the structures and the model of the water, whose errors aren't in that spread."}, {"model": "with no outer waters", "equation": "[Ir(H₂O)₆]³⁺ + NH₂OH ⇌ [Ir(NH₂OH)(H₂O)₅]³⁺ + H₂O", "known_error": "Against 553 binding constants that were measured, or follow from measured constants, ωB97M-V's values with no outer waters were 9.3 powers of ten off on average (185% of their mean size), with a mean error of +9.3. The other methods' average misses were: PBE0-D3(BJ) 10.0, r²SCAN-D4 10.1, LC-ωPBE-D3(BJ) 10.4, CCSD(T) 9.1 (on 188). Between like-charged cases that differ only in the ion or the ligand, the 2741 changes were off by 121% of their measured mean size, and 93% of the 1754 of a power of ten or more had the right sign. Within one oxidation state, the 2708 changes were off by 120% of their measured mean size, and 93% of the 1736 of a power of ten or more had the right sign. The check of ωB97M-V, whose marks were 2 powers of ten, 50% and 85%, was missed. For the 270 with a ligand that we class, like this one, as binding by one donor, the mean error was +6.9, with a standard deviation of 5.1. Too few have this case's charges or this ion or this ligand to give an error for those.", "log₁₀ K of binding": {"ωB97M-V": 12.2, "PBE0-D3(BJ)": 13.8, "r²SCAN-D4": 13.8, "LC-ωPBE-D3(BJ)": 13.0, "CCSD(T)": 13.6}, "agreement": "The 5 methods agree in sign, and span 1.6, or 13% of ωB97M-V's value. They share the structures and the model of the water, whose errors aren't in that spread.", "in_another_continuum": {"ωB97M-V in C-PCM": 13.7}}], "free_energy's_parts_kJ_per_mol": {"ωB97M-V energy in a vacuum": -161.4, "ωB97M-V SMD solvation": 75.5, "B3LYP-D4 nuclear motion, with spin and symmetry": 16.0, "total with no outer waters": -69.9, "ωB97M-V change to the model with outer waters": 7.4, "total with 12 outer waters": -62.5}, "species": [{"species": "[Ir(H₂O)₆]³⁺", "spin": "singlet", "spins_tried": ["singlet"], "coordination_number": 6, "shape": "octahedral", "bonds_to_the_centre": [{"donor": "H₂O", "B3LYP-D4_lengths_Å": [2.059, 2.059, 2.06, 2.06, 2.06, 2.06], "ωB97M-V_bond_orders": [0.39, 0.39, 0.39, 0.39, 0.39, 0.39]}], "ωB97M-V_charges_e": {"Ir": 1.42, "H₂O, on average": 0.26}, "most_positive_proton": {"on": "O", "ωB97M-V_charge_e": 0.458, "B3LYP-D4_bond_length_Å": 0.976}, "ωB97M-V_levels_eV": {"highest filled": -10.728, "lowest empty": 0.213}, "ωB97M-V_dipole_D": 6.64, "ωB97M-V_SMD_solvation_energy_kJ_per_mol": -2016.6, "CCSD_T1_diagnostic": 0.0139, "B3LYP-D4_zero_point_energy_kJ_per_mol": 412.2, "B3LYP-D4_symmetric_stretch_of_the_bonds_to_the_centre_cm⁻¹": 523, "symmetry_number": 24, "searched": {"relaxations by the learned potential": 264, "constitutions ranked by DFT": 4, "forms that DFT began to relax": 5}, "its_clusters_with_outer_waters": [{"hydrogen_bonds_given_to_the_outer_waters": 12, "hydrogen_bonds_taken_from_them": 3, "ωB97M-V_charge_on_them_e": 0.99, "B3LYP-D4_bonds_to_the_centre_Å": {"H₂O": [2.054, 2.056, 2.067, 2.069, 2.071, 2.079]}, "ωB97M-V_chemical_potential_less_that_with_no_outer_waters_kJ_per_mol": -102.0}, {"hydrogen_bonds_given_to_the_outer_waters": 12, "hydrogen_bonds_taken_from_them": 2, "ωB97M-V_charge_on_them_e": 0.99, "B3LYP-D4_bonds_to_the_centre_Å": {"H₂O": [2.05, 2.05, 2.054, 2.073, 2.081, 2.084]}, "ωB97M-V_chemical_potential_less_that_with_no_outer_waters_kJ_per_mol": -105.2}, {"hydrogen_bonds_given_to_the_outer_waters": 12, "hydrogen_bonds_taken_from_them": 3, "ωB97M-V_charge_on_them_e": 1.0, "B3LYP-D4_bonds_to_the_centre_Å": {"H₂O": [2.056, 2.058, 2.064, 2.066, 2.076, 2.078]}, "ωB97M-V_chemical_potential_less_that_with_no_outer_waters_kJ_per_mol": -105.7}]}, {"species": "NH₂OH", "spin": "singlet", "the_ligands'_movable_protons_are_on": {"O on N": 1}, "most_positive_proton": {"on": "O", "ωB97M-V_charge_e": 0.421, "B3LYP-D4_bond_length_Å": 0.969}, "ωB97M-V_most_negative_donor's_charge_e": -0.55, "ωB97M-V_levels_eV": {"highest filled": -10.035, "lowest empty": 1.509}, "ωB97M-V_dipole_D": 0.78, "ωB97M-V_SMD_solvation_energy_kJ_per_mol": -21.9, "CCSD_T1_diagnostic": 0.0104, "B3LYP-D4_zero_point_energy_kJ_per_mol": 104.1, "symmetry_number": 1, "searched": {"relaxations by the learned potential": 132, "constitutions ranked by DFT": 2, "forms that DFT began to relax": 3}, "its_clusters_with_outer_waters": [{"hydrogen_bonds_given_to_the_outer_waters": 2, "hydrogen_bonds_taken_from_them": 2, "ωB97M-V_charge_on_them_e": -0.06, "ωB97M-V_chemical_potential_less_that_with_no_outer_waters_kJ_per_mol": 6.5}, {"hydrogen_bonds_given_to_the_outer_waters": 2, "hydrogen_bonds_taken_from_them": 2, "ωB97M-V_charge_on_them_e": -0.05, "ωB97M-V_chemical_potential_less_that_with_no_outer_waters_kJ_per_mol": 9.8}, {"hydrogen_bonds_given_to_the_outer_waters": 1, "hydrogen_bonds_taken_from_them": 2, "ωB97M-V_charge_on_them_e": -0.06, "ωB97M-V_chemical_potential_less_that_with_no_outer_waters_kJ_per_mol": 15.2}]}, {"species": "[Ir(NH₂OH)(H₂O)₅]³⁺", "spin": "singlet", "spins_tried": ["singlet"], "coordination_number": 6, "shape": "octahedral", "opposite_each_other": ["H₂O and H₂O", "H₂O and H₂O", "H₂O and amine N of NH₂OH"], "bonds_to_the_centre": [{"donor": "amine N of NH₂OH", "B3LYP-D4_lengths_Å": [2.04], "ωB97M-V_bond_orders": [0.54]}, {"donor": "H₂O", "B3LYP-D4_lengths_Å": [2.06, 2.062, 2.062, 2.066, 2.1], "ωB97M-V_bond_orders": [0.4, 0.39, 0.39, 0.38, 0.32]}], "ωB97M-V_charges_e": {"Ir": 1.36, "NH₂OH": 0.38, "H₂O, on average": 0.25}, "the_ligands'_movable_protons_are_on": {"O on N": 1}, "most_positive_proton": {"on": "O", "ωB97M-V_charge_e": 0.459, "B3LYP-D4_bond_length_Å": 0.976}, "ωB97M-V_levels_eV": {"highest filled": -10.647, "lowest empty": 0.29}, "ωB97M-V_dipole_D": 2.27, "ωB97M-V_SMD_solvation_energy_kJ_per_mol": -1932.2, "CCSD_T1_diagnostic": 0.0139, "B3LYP-D4_zero_point_energy_kJ_per_mol": 460.3, "symmetry_number": 4, "searched": {"relaxations by the learned potential": 352, "constitutions ranked by DFT": 15, "forms that DFT began to relax": 5}, "B3LYP-D4_harmonic_wavenumbers_cm⁻¹": "48 93 101 142 151 163 168 171 191 199 203 206 219 228 235 250 319 450 477 480 500 518 568 634 665 681 689 703 794 839 855 873 887 913 1002 1295 1323 1431 1581 1592 1605 1608 1611 1624 3388 3460 3622 3682 3687 3689 3693 3697 3734 3751 3752 3755 3765", "B3LYP-D4_atoms_Å": "Ir 0.000 0.000 0.000; N -1.572 0.908 0.932; O -2.780 0.215 0.683; H -1.429 0.948 1.952; H -1.673 1.875 0.589; O -1.290 -0.828 -1.377; O 1.601 -0.962 -0.959; O -0.176 -1.609 1.278; O 1.361 0.816 1.322; O 0.145 1.648 -1.230; H -3.513 0.804 0.947; H -1.105 -1.764 -1.581; H -2.210 -0.787 -1.046; H 2.462 -0.799 -0.531; H 1.713 -0.697 -1.890; H -1.004 -2.112 1.160; H 0.548 -2.256 1.185; H 1.392 1.791 1.326; H 1.219 0.545 2.248; H -0.079 1.451 -2.160; H 1.031 2.056 -1.244", "its_clusters_with_outer_waters": [{"hydrogen_bonds_given_to_the_outer_waters": 12, "hydrogen_bonds_taken_from_them": 3, "ωB97M-V_charge_on_them_e": 0.93, "B3LYP-D4_bonds_to_the_centre_Å": {"amine N of NH₂OH": [2.052], "H₂O": [2.065, 2.068, 2.068, 2.069, 2.1]}, "ωB97M-V_chemical_potential_less_that_with_no_outer_waters_kJ_per_mol": -95.5}], "the_first_cluster's_B3LYP-D4_atoms_Å": "Ir 0.000 0.000 0.000; N -1.765 0.693 0.783; O -2.903 0.008 0.281; H -1.753 0.588 1.810; H -1.886 1.698 0.566; O -1.053 -0.975 -1.489; O 1.824 -0.707 -0.763; O -0.078 -1.645 1.251; O 1.036 0.968 1.501; O 0.099 1.643 -1.253; H -3.703 0.585 0.490; H -0.745 -1.913 -1.680; H -1.992 -1.008 -1.227; H 2.602 -0.085 -0.601; H 1.790 -0.882 -1.744; H -0.996 -2.047 1.328; H 0.524 -2.368 0.930; H 0.893 1.975 1.488; H 0.621 0.694 2.362; H 0.065 1.372 -2.227; H 0.944 2.174 -1.166; O -0.572 0.374 3.575; H -0.530 -0.513 3.967; H -0.584 0.984 4.329; O 2.352 3.062 -1.216; H 2.573 3.355 -2.114; H 2.406 3.867 -0.645; O -0.006 -3.304 -2.093; H 0.563 -3.565 -1.332; H -0.532 -4.081 -2.336; O 0.175 0.967 -3.780; H -0.694 0.809 -4.181; H 0.613 0.083 -3.747; O -1.659 3.472 -0.088; H -1.163 3.079 -0.833; H -2.218 4.169 -0.462; O -2.566 -2.485 1.460; H -2.929 -1.684 1.022; H -2.796 -3.224 0.875; O 1.644 -3.326 0.086; H 2.293 -3.912 0.505; H 2.124 -2.523 -0.205; O 1.521 -1.384 -3.343; H 1.010 -2.199 -3.137; H 2.285 -1.663 -3.871; O 3.836 0.925 -0.415; H 4.079 1.017 0.520; H 3.395 1.777 -0.657; O 0.496 3.503 1.655; H -0.287 3.635 1.075; H 1.179 4.122 1.316; O 2.447 5.163 0.532; H 3.289 5.302 0.995; H 2.166 6.046 0.242; O -4.952 1.558 0.814; H -5.204 1.517 1.751; H -4.727 2.490 0.660"}], "run_times": ["a search by a learned potential (OrbMol-v2, with a cheap continuum), with single points by B3LYP-D4 in C-PCM water in PySCF, 4 runs (3 to 24 atoms): 18 to 284 s each on 8 vCPUs (AMD EPYC, Intel Xeon).", "relaxation of the likeliest forms by B3LYP-D4 in C-PCM water, in PySCF, 2 runs (19 to 21 atoms): 425 to 559 s each on 8 vCPUs (AMD EPYC).", "a search by a learned potential (OrbMol-v2, with a cheap continuum), with single points and forces by B3LYP-D4 in C-PCM water in PySCF, 2 runs (19 to 24 atoms): 163 to 401 s each on 8 vCPUs (AMD EPYC).", "relaxation of the likeliest forms by B3LYP-D4 in C-PCM water, in PySCF, 2 runs (3 to 5 atoms): 17 to 33 s each on 4 vCPUs (AMD EPYC).", "vibrations by B3LYP-D4 in C-PCM water, in PySCF, 2 runs (3 to 5 atoms): 5 to 11 s each on 4 vCPUs (AMD EPYC).", "def2-TZVPD single points in PySCF, in four functionals in SMD water, and in ωB97M-V also in C-PCM and a vacuum, 11 runs (3 to 21 atoms): 11 to 533 s each on 4 vCPUs (AMD EPYC, Intel Xeon).", "vibrations by B3LYP-D4 in C-PCM water, in PySCF, 2 runs (19 to 21 atoms): 270 to 403 s each on 16 vCPUs (AMD EPYC, Intel Xeon).", "a search of outer waters by a learned potential (OrbMol-v2, with a cheap continuum), 7 runs (41 to 57 atoms): 487 to 1,061 s each on 32 vCPUs (AMD EPYC, Intel Xeon).", "relaxation with outer waters by B3LYP-D4 in C-PCM water, in PySCF, 7 runs (41 to 57 atoms): 406 to 1,000 s each on 16 vCPUs (AMD EPYC).", "vibrations with outer waters by B3LYP-D4 in C-PCM water, in PySCF, 11 runs (41 to 57 atoms): 809 to 3,744 s each on 32 vCPUs (AMD EPYC, Intel Xeon).", "def2-TZVPD single points in PySCF, in three functionals in SMD water, 4 runs (55 to 57 atoms): 1,095 to 1,397 s each on 16 vCPUs (AMD EPYC).", "def2-TZVPD single points in PySCF, in three functionals in SMD water, 3 runs (41 atoms): 702 to 901 s each on 8 vCPUs (AMD EPYC, Intel Xeon)."]}